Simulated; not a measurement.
{"formula": "MgPd2Zn2Ga2", "space_group": "R-3m", "property": "relaxed structure and formation energy", "method": {"name": "r²SCAN", "program": "dft", "known_error": "On alloys and other crystals with few anions or none in our tests, it missed measured formation enthalpies by 0.05 eV per atom and volumes by 1.5% on average. Its competing phases and elements may have used any of our builds. Put on one zero, their energies agreed within 0.13 meV per atom in nine of ten, but about one magnetic run in fifty ended in another state."}, "notes": ["A learned potential took the relaxation's first steps, and DFT finished it. No distortion of lower symmetry was looked for, except any that an order of spins or orbitals brings, so the crystal may be unstable against one.", "The hull is built from a list of measured and predicted phases of these elements, in the same method. Most of those were relaxed by a learned potential and then loosely by DFT, which in a few left the potential's cell as it was.", "In our tests the cohesive energies of 22 transition metals missed by 0.4 eV per atom on average, and a compound carries its elements' errors in proportion.", "The states at the Fermi level are averaged over about 0.1 eV.", "Our list of phases has no other structure of this formula, so none was compared."], "structure": {"cell": {"a": 4.332, "c": 20.238}, "sites": [["Mg", "3a", 0, 0, 0], ["Pd", "6c", 0, 0, 0.2621], ["Zn", "6c", 0, 0, 0.1359], ["Ga", "6c", 0, 0, 0.4044]], "relaxed_in": "r²SCAN", "before_relaxation": {"source": "a calculated one from the Alexandria database", "space_group": "R-3m", "cell": {"a": 4.384, "c": 20.344}, "sites": [["Mg", "3a", 0, 0, 0], ["Pd", "6c", 0, 0, 0.2638], ["Zn", "6c", 0, 0, 0.1367], ["Ga", "6c", 0, 0, 0.4056]]}}, "values": {"formation_energy_eV_per_atom": -0.438, "energy_above_hull_meV_per_atom": 39, "cohesive_energy_eV_per_atom": 3.09, "band_gap_eV": 0.0, "states_at_fermi_level_per_eV_per_atom": 0.22, "unenhanced_sommerfeld_coefficient_mJ_per_K2_per_mol_of_atoms": 0.52, "density_g_per_cm3": 7.68, "volume_Å3_per_atom": 15.66, "magnetic_order": "none", "dimensions_of_bonding": 3, "is_polar": false, "nearest_neighbours_Å": {"Pd–Ga": 2.5, "Pd–Zn": 2.55, "Mg–Zn": 2.75}, "neighbours": {"Mg": "2 Zn at 2.75 Å, 6 Ga at 2.89 Å and 6 Pd at 2.89 Å", "Pd": "4 Ga (3 at 2.50 and 1 at 2.88 Å), 4 Zn (1 at 2.55 and 3 at 2.82 Å) and 3 Mg at 2.89 Å", "Zn": "4 Pd (1 at 2.55 and 3 at 2.82 Å), 1 Mg at 2.75 Å, 3 Zn at 2.79 Å and 3 Ga at 2.82 Å", "Ga": "4 Pd (3 at 2.50 and 1 at 2.88 Å), 3 Zn at 2.82 Å and 3 Mg at 2.89 Å"}, "shortest_distances_of_other_pairs_Å": {"Ga–Ga": 3.81, "Pd–Pd": 3.82}, "lowest_mixture_of_other_formulas": [{"formula": "Mg2Pd2Ga3", "space_group": "C2/m", "share_of_atoms": 0.5, "formation_energy_eV_per_atom": -0.54, "structure_is_from": "Alexandria"}, {"formula": "PdZn3", "space_group": "I4/mmm", "share_of_atoms": 0.381, "formation_energy_eV_per_atom": -0.376, "structure_is_from": "the Materials Project"}, {"formula": "Pd2Ga3", "space_group": "P-3m1", "share_of_atoms": 0.119, "formation_energy_eV_per_atom": -0.538, "structure_is_by_analogy": true}], "energy_above_that_mixture_meV_per_atom": 39}, "notes_on_the_results": {"notes": ["The formation energy is relative to hcp Mg, fcc Pd (ferromagnetic in r²SCAN, unlike the real metal; the moments lower that metal by about 10 meV per Pd atom), hcp Zn and α-Ga.", "No lower state came from starting with parallel spins."]}, "run_times": {"relaxation_and_ground_state": ["The learned potential PET-MAD, first guess at the structure, which DFT may not use (7 atoms): 13 s on 4 vCPUs (AMD EPYC).", "r²SCAN single point, 5 runs (7 atoms): from 6 s (320 k-points, light settings) to 13 s (864 k-points) on 4 vCPUs, summing to 45 s.", "r²SCAN relaxation (7 atoms, 392 k-points, 6 steps): 14 s on 4 vCPUs (AMD EPYC).", "r²SCAN single point with band energies (7 atoms, 500 k-points, bands at 213 k-points): 18 s on 4 vCPUs (AMD EPYC).", "Together these used 6.0 vCPU-minutes."]}}